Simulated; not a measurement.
{"formula": "Mn3Sn", "space_group": "P6_3/mmc", "property": "sound speeds, the Debye temperature, and rough estimates of the thermal conductivity", "method": {"name": "Christoffel's equation for sound, starting from the crystal as relaxed in vdW-DF2", "program": "VASP 6.6.1", "run_in": "vdW-DF2", "by_quantity": ["Debye temperature, longitudinal speed of sound, transverse speed of sound: vdW-DF2, from the elastic constants"], "in_general": "The elastic constants, from strained cells in the ground state's own method, give the speeds and the Debye temperature. Cahill's model gives the conductivity of a glass, and Slack's formula a rough one for the crystal, with no scattering calculated and the anharmonicity guessed from Poisson's ratio. In our test on 51 measured crystals, with r²SCAN's elastic constants, Slack's was typically off by a factor of 2.6, either way. The ground state's own program gives the stresses. Our own scripts fit the elastic constants to them, and apply the published formulas.", "as_run": ["These figures are from a single magnetic domain's constants, so the speeds along each axis depend on which domain that is."], "caveats": ["Real crystals have a little extra Mn on the Sn sites. This is the ideal Mn₃Sn."]}, "structure": {"cell": {"a": 5.646, "c": 4.493}, "sites": [["Mn", "6h", 0.8468, 0.6936, 0.25], ["Sn", "2c", "1/3", "2/3", 0.25]], "relaxed_in": "vdW-DF2", "starting_structure": "a measured one from the Crystallography Open Database"}, "values": {"longitudinal_sound_speed_of_a_polycrystal_in_km/s": 4.16, "shear_sound_speed_of_a_polycrystal_in_km/s": 2.22, "Debye_mean_of_the_sound_speeds_in_km/s": 2.45, "highest_sound_speed_in_any_direction_in_km/s": 4.8, "lowest_sound_speed_in_any_direction_in_km/s": 1.63, "acoustic_impedance_of_a_polycrystal_in_MRayl": 31.6, "Debye_temperature_from_the_elastic_constants_in_K": 292, "least_lattice_thermal_conductivity_at_300_K_by_Cahill's_model_in_W/(m_K)": 0.72, "lattice_thermal_conductivity_at_300_K_by_Slack's_formula_in_W/(m_K)": null}, "notes_on_the_results": {"notes": ["Sound, from the elastic constants by VASP's vdW-DF2: in a polycrystal 4.16 km/s lengthwise and 2.22 in shear, from a bulk modulus of 81.6 GPa, a shear modulus of 37.5 GPa and a density of 7.59 g/cm³. Its acoustic impedance is 31.6 MRayl.", "The three waves' speeds in km/s are 4.80, 2.15 and 1.99 along a; 4.23, 2.61 and 1.73 along b; 4.61, 1.99 and 1.63 along c. Over all directions they range from 1.63 to 4.80.", "Debye temperature: 292 K, from a mean speed of 2.45 km/s, which is over the single crystal's directions and weights the slowest waves most.", "Cahill's model gives 0.72 W/(m K) at 300 K for the conductivity that its lattice would have as a glass, which is roughly the least that it could have.", "In vdW-DF2 it is a metal, whose electrons carry and scatter heat, so Slack's estimate is left out.", "Its magnetic order has less symmetry than the crystal. These figures are from a single magnetic domain's constants, so the speeds along each axis depend on which domain that is."]}, "run_times": {"this_calculation": ["The learned potential PET-OMat, finite-difference Hessian to precondition DFT's relaxation, 7 runs (16 atoms): 10 to 13 s each on 4 vCPUs (Intel Xeon), summing to 75 s.", "VASP, vdW-DF2 relaxation in a fixed cell for the elastic constants, 7 runs (16 atoms, 780 k-points, spin-polarised): from 82 min (3 steps) to 7.2 h (10 steps) on 32 vCPUs, summing to 36 h.", "Together these used 1137 vCPU-hours."]}}